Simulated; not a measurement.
{"formula": "CdCr2Se4", "space_group": "Fd-3m", "property": "a calculation that gave no result", "of": "the paramagnet's gap, local moment and mass enhancement, from its frontier d bands alone", "method": {"name": "DMFT on the frontier bands, starting from the crystal as relaxed in r²SCAN", "program": "Quantum ESPRESSO 7.5", "settings": {"bands": "r2scan", "kelvin": 600}, "in_general": "Dynamical mean-field theory, by quantum Monte Carlo without magnetic order, on only the r²SCAN d bands at the Fermi level, which must stand apart. U and J come from the constrained RPA, raised by 15% (PBEsol's by 30%) where only some d orbitals count. Only density–density terms are kept. Correlations between atoms, spin–orbit coupling and other bands, which may narrow a gap, are left out. Quantum ESPRESSO gives the bands, our DFT code U and J, w2dynamics the impurity's solution, and TRIQS the lattice sums. Our own scripts choose the bands, run the loop, fit the self-energy, and derive gaps, masses and γ."}, "notes": ["Its times may leave out other runs that it had begun."], "structure": {"origin_choice": 2, "cell": {"a": 10.81}, "sites": [["Cd", "8a", 0.125, 0.125, 0.125], ["Cr", "16d", 0.5, 0.5, 0.5], ["Se", "32e", 0.2646, 0.2646, 0.2646]], "relaxed_in": "r²SCAN", "starting_structure": "a measured one from the Crystallography Open Database"}, "notes_on_the_results": {"notes": ["In r²SCAN without spin, other bands cross Cr's d bands or pass the Fermi level beside them, so neither some of its d orbitals nor all five can be treated alone. Its states at the Fermi level are mostly of three d orbitals. Bands from beneath, with little of Cr's d character, cross or mix with their bands in 1% of the zone, about 0.7 eV below the Fermi level."]}, "run_times": {"this_calculation": ["Quantum ESPRESSO, r²SCAN ground state and orbital-projected bands (14 atoms): 11 min on 16 vCPUs (AMD EPYC)."]}}